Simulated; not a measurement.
{"formula": "Dy3TaO7", "space_group": "C222_1", "property": "band gap", "method": {"name": "HSE06, without phonons or spin–orbit coupling, but for the values that name the coupling", "program": "our DFT code"}, "notes": ["HSE06's band edges were sought on its k-mesh, at points where the ground state's bands lie at or near their edges, and where its own levels pointed to a narrower gap. So a place that symmetry doesn't fix is usually taken from those bands, and is only rough.", "Real 4f levels can lie within the gap, and absorb light below it.", "Coordinates of k are in the reciprocal axes of the conventional cell.", "The remaining notes are on the crystal's structure and ground state.", "Dy is calculated as trivalent, with its 4f electrons held in the core, so their moment and levels are left out. Its PAW file is pslibrary's, regenerated with an added f projector that was set by agreement with VASP.", "The ground state's values with spin–orbit coupling are our DFT code's without it, plus the changes that VASP finds in r²SCAN, since our DFT code can't add it with our PAW files that hold 4f electrons in the core."], "structure": {"cell": {"a": 7.511, "b": 10.474, "c": 7.414}, "sites": [["Dy", "4a", 0.0349, 0, 0], ["Dy", "8c", 0.2322, 0.2681, 0.7589], ["Ta", "4a", 0.5019, 0, 0], ["O", "4b", 0, 0.1292, 0.25], ["O", "4b", 0, 0.5685, 0.25], ["O", "4b", 0, 0.861, 0.25], ["O", "8c", 0.1791, 0.3714, 0.0441], ["O", "8c", 0.2054, 0.3773, 0.4759]], "relaxed_in": "r²SCAN", "starting_structure": "a calculated one from the Materials Project"}, "values": {"band_gap_eV": 5.11, "gap_type": "indirect", "valence_top_at": "zone-boundary point k = (0, 1, 0)", "conduction_bottom_at": "Γ", "least_direct_gap_eV": 5.36, "least_direct_gap_at": "near k = (0.17, 0, 0)", "band_gap_with_spin_orbit_eV": 5.02, "least_direct_gap_with_spin_orbit_eV": 5.26}, "ground_state": {"method": "r²SCAN", "program": "our DFT code", "energy_above_hull_meV_per_atom": 0, "band_gap_eV": 4.02, "band_gap_with_spin_orbit_eV": 3.93, "magnetic_order_without_4f_moments": "none"}, "notes_on_the_results": {"notes": ["The gap with spin–orbit coupling is HSE06's, less the 0.09 eV that the coupling takes from the gap in VASP's r²SCAN on this structure. That is only an estimate. The least direct gap with it is estimated in the same way. The coupling can't be added in our DFT code, since our PAW files with 4f electrons in the core are only scalar-relativistic."], "on_the_method": {"known_error": "In our tests on 35 oxides of early transition metals to which it gave over 4 eV, HSE06's gap was always wider than the measured one, mostly an edge of absorption, by 1.0 eV on average."}}, "run_times": {"this_property": ["Our DFT code, HSE06 single point with band energies (22 atoms, 3×3×3 k-mesh, bands at 7 k-points): 3.6 min on 16 vCPUs (AMD EPYC)."]}}